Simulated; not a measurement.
{"formula": "Mg5AuGa4", "space_group": "P4/mmm", "property": "Mössbauer parameters", "of": {"nucleus": "197Au"}, "method": {"name": "r²SCAN", "program": "dft", "known_error": "Those of linear gold(I) were 11 to 38% too small, and those of square-planar gold(III) up to 1.9 mm/s off, most of all where the measured one is near zero."}, "notes": ["Spin–orbit coupling is left out, which can move the gradients at and beside Au. In our tests it moved some heavy elements' by next to nothing, and Bi's in Bi₂Se₃ by over half.", "The line was fitted to shifts from −1.47 to +2.45 mm/s, so one outside that range may be further off."], "caution": "Some of these results are doubtful; see the notes after them.", "structure": {"cell": {"a": 3.365, "c": 16.232}, "sites": [["Mg", "1a", 0, 0, 0], ["Mg", "2g", 0, 0, 0.2023], ["Mg", "2g", 0, 0, 0.4054], ["Au", "1d", 0.5, 0.5, 0.5], ["Ga", "2h", 0.5, 0.5, 0.1015], ["Ga", "2h", 0.5, 0.5, 0.3024]], "relaxed_in": "r²SCAN", "starting_structure": "a calculated one from the Alexandria database"}, "values": {"sites": {"Au": {"isomer_shift_mm_per_s": null, "quadrupole_splitting_mm_per_s": -0.07}}}, "ground_state": {"method": "r²SCAN", "program": "dft", "energy_above_hull_meV_per_atom": 50, "magnetic_order": "none"}, "notes_on_the_results": {"notes": ["The parameters are for atoms at rest. Velocities are for the γ ray of 77.3 keV. The splitting has the sign of eQVzz, for the ground level's tabulated quadrupole moment Q of +547 mb (Stone, IAEA, INDC(NDS)-0833, 2021).", "At Au the isomer shift comes out as +4.61 mm/s.", "At Au, a coarser mesh of k-points changes the quadrupole splitting by 0.06 mm/s.", "So its gradient, in 10²¹ V/m², isn't given as a value: Vzz = −0.69 along c and η = 0.", "By Löwdin's projections in the DFT code, Au's d orbitals hold 9.80 electrons, and dxy + dx²−y² − (dxz + dyz)/2 − dz² is +0.03, with z along the axis of Vzz. These counts move charge from anions to cations, so they compare only between sites with like neighbours, and to about 0.03 electron. A positive imbalance makes Vzz more positive, but uneven p orbitals, which aren't counted, often outweigh it.", "The isomer shift is against a source in Pt, from the density at the nucleus by a straight line that is fitted to the measured shifts of 12 sites. It misses those by nearly a fifth of their range, so the shift isn't given as a value."]}, "run_times": {"this_property": ["r²SCAN single point with electric field gradients (10 atoms, 2,166 k-points): 43 s on 4 vCPUs (Intel Xeon).", "r²SCAN single point with electric field gradients on a coarser k-mesh as a check (10 atoms, 1,024 k-points): 25 s on 4 vCPUs (Intel Xeon).", "r²SCAN single point (10 atoms, 484 k-points): 20 s on 4 vCPUs (AMD EPYC).", "Together these used 5.9 vCPU-minutes."]}}